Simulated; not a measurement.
{"formula": "EuMg2Sb2", "space_group": "P-3m1", "property": "band gap", "method": {"name": "HSE06, without phonons or spin–orbit coupling", "program": "our DFT code", "known_error": "In our tests on three rock-salt chalcogenides of divalent europium, HSE06's gap was 1 to 1.5 eV narrower than the measured one, and we have no test on its other compounds."}, "notes": ["Whether the gap is direct is judged in the zone of the magnetic cell, which is twice as large as the crystal's primitive cell and folds its bands.", "With divalent europium this gap depends on the code: VASP's is usually about 0.3 eV narrower than our DFT code's.", "HSE06 with spin–orbit coupling isn't set up here for magnets.", "Spin–orbit coupling, which is left out, may change this gap.", "The remaining notes are on the crystal's structure and ground state.", "r²SCAN can make the volume of a compound of divalent Eu 5% too small.", "r²SCAN puts europium's filled 4f states too high, so the real gap may be much wider than r²SCAN's.", "r²SCAN+rVV10 can choose the wrong magnetic order, or give one to a crystal that really has none."], "caution": "The crystal's structure or ground state is in some doubt; see the notes after the results.", "values": {"band_gap_eV": 1.04, "gap_type": "indirect", "least_direct_gap_eV": 1.75, "band_gap_with_spin_orbit_eV": null}, "structure": {"cell": {"a": 4.684, "c": 7.655}, "sites": [["Eu", "1a", 0, 0, 0], ["Mg", "2d", "1/3", "2/3", 0.3695], ["Sb", "2d", "1/3", "2/3", 0.7487]], "relaxed_in": "r²SCAN+rVV10", "starting_structure": "a measured one from the Crystallography Open Database"}, "ground_state": {"method": "r²SCAN+rVV10", "program": "our DFT code", "energy_above_hull_meV_per_atom": 0, "band_gap_eV": 0.12, "band_gap_with_spin_orbit_eV": 0.0, "magnetic_order": "antiferromagnetic", "kind_of_order_is_decided_in_this_method": false}, "notes_on_the_results": {"notes": ["The remaining notes are on the crystal's structure and ground state.", "The magnetic order is undecided, since the lowest states are too close to rank with confidence."]}, "run_times": {"this_property": ["Our DFT code, HSE06 single point with band energies (10 atoms, 36 k-points, bands at 3 k-points, spin-polarised): 40 s on 16 vCPUs (AMD EPYC)."]}}